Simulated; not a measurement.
{"formula": "ZnMnIn2Br6", "space_group": "P1", "property": "Bader charges", "method": {"name": "r²SCAN+U+rVV10 (U = 1.7 eV on Mn), with Bader's analysis of the density", "program": "our DFT code", "known_error": "In our tests on over 100 crystals, our DFT code's and VASP's mean charges of an element differed by 0.01 e in the median, and by about 0.3 e at most, in perchlorates, where our DFT code's match a calculation with all the electrons."}, "notes": ["Sites are numbered by element in the order of the structure's list, and are given only where an element's atoms differ by 0.05 e or more.", "A Bader charge is not an oxidation state: in a salt it's usually smaller, and in an alloy it also counts how the atoms share the space.", "Our own script averages the atoms' charges, and gives any maximum of the density on a bond between two like atoms of a non-metal or metalloid to those atoms.", "The remaining notes are on the crystal's structure and ground state.", "In our tests on five chlorides and bromides, the gap in r²SCAN with a U was up to 1.5 eV too narrow.", "r²SCAN+U+rVV10 can choose the wrong magnetic order, or give one to a crystal that really has none."], "caution": "The crystal's structure or ground state is in some doubt; see the notes after the results.", "structure": {"cell": {"a": 6.792, "b": 7.786, "c": 7.793, "alpha": 59.75, "beta": 71.36, "gamma": 70.31}, "sites": [["Zn", "1a", 0, 0, 0], ["Mn", "1a", 0.5059, 0.6986, 0.2939], ["In", "1a", 0.3847, 0.3251, 0.1275], ["In", "1a", 0.8899, 0.8287, 0.6341], ["Br", "1a", 0.3536, 0.3951, 0.4799], ["Br", "1a", 0.3721, 0.9002, 0.49], ["Br", "1a", 0.3878, 0.9064, 0.9522], ["Br", "1a", 0.8504, 0.1855, 0.7059], ["Br", "1a", 0.8749, 0.1803, 0.2016], ["Br", "1a", 0.9068, 0.6636, 0.1851]], "relaxed_in": "r²SCAN+U+rVV10 (U = 1.7 eV on Mn)", "starting_structure": "a calculated one from the Alexandria database"}, "values": {"mean_charges_e": {"Zn": 1.02, "Mn": 1.29, "In": 0.73, "Br": -0.63}, "charges_of_unlike_sites_e": {"Br1": -0.65, "Br2": -0.68, "Br3": -0.62, "Br4": -0.58, "Br5": -0.61, "Br6": -0.63}, "mean_basin_volumes_Å3": {"Zn": 13.6, "Mn": 14.8, "In": 36.8, "Br": 37.5}}, "ground_state": {"method": "r²SCAN+U+rVV10", "program": "our DFT code", "energy_above_hull_meV_per_atom": 61, "magnetic_order": "antiferromagnetic"}, "notes_on_the_results": {"notes": ["The remaining notes are on the crystal's structure and ground state.", "The crystal's relaxation moved far from the starting structure."]}, "run_times": {"this_property": ["Our DFT code, r²SCAN+U+rVV10 single point with Bader charges (20 atoms, 75 k-points, spin-polarised): 2.0 min on 16 vCPUs (Intel Xeon)."]}}